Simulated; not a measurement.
{"formula": "Ba8Sb4OF2", "space_group": "I4/mmm", "property": "lattice thermal conductivity", "of": {"temperature_K": 300}, "method": {"name": "harmonic phonons by finite displacements in r²SCAN+rVV10", "program": "Our DFT code for the forces and phonopy 4.13 for the interpolation, with our own scripts for the force constants and sums", "known_error": "In our tests of r²SCAN, 11 of 136 crystals with a measured structure had an imaginary mode, and in 7 crystals whose lowest mode was at 20i to 73i cm⁻¹, VASP's lay within 9 cm⁻¹ of it."}, "notes": ["Wavevectors q are in the reciprocal axes of the conventional cell.", "The values leave out spin–orbit coupling.", "The remaining notes are on the crystal's structure and ground state.", "Without spin–orbit coupling, a narrow gap in r²SCAN+rVV10 of a compound of Sb, Te, Hg or Tl can be too wide as well as too narrow.", "With spin–orbit coupling a gap in r²SCAN+rVV10 is usually too narrow, so it needn't be nearer the real one than the gap without."], "structure": {"cell": {"a": 5.191, "c": 37.855}, "sites": [["Ba", "4c", 0, 0.5, 0], ["Ba", "4d", 0, 0.5, 0.25], ["Ba", "4e", 0, 0, 0.0841], ["Ba", "4e", 0, 0, 0.3411], ["Sb", "4e", 0, 0, 0.179], ["Sb", "4e", 0, 0, 0.4333], ["O", "2a", 0, 0, 0], ["F", "4e", 0, 0, 0.2718]], "relaxed_in": "r²SCAN+rVV10", "starting_structure": "a calculated one, made by putting other elements into a structure from the Materials Project or the Crystallography Open Database and relaxing it with the learned potential PET-OMat"}, "values": {"conductivity_W_per_m_K": null}, "ground_state": {"method": "r²SCAN+rVV10", "program": "our DFT code", "energy_above_hull_meV_per_atom": 7, "magnetic_order": "none"}, "notes_on_the_results": {"notes": ["No conductivity was calculated, since the Boltzmann equation needs every phonon to be real.", "There are imaginary modes at 4 of the 4 wavevectors that were calculated. The lowest calculated mode is 90i cm⁻¹ at q = (1/2, 0, 1/2). It has 65% of its kinetic energy on O and 29% on Ba, and moves the atoms mostly along c. O moves furthest. So the crystal would distort at 0 K, unless zero-point motion prevents it. Heat can make such a structure stable, which harmonic phonons can't show."]}, "run_times": {"this_property": ["Our DFT code, r²SCAN+rVV10 single point, 48 runs: from 11 s (15 atoms, 200 k-points) to 2.5 min (30 atoms, 100 k-points) on 16 vCPUs (AMD EPYC), summing to 59 min.", "Our DFT code, r²SCAN DFPT permittivity and Born charges with their ground state (15 atoms, 81 k-points, further k-points of its own for the field's response): 88 s on 16 vCPUs (AMD EPYC).", "phonopy, phonon spectrum and thermal properties from given force constants (15 atoms): 5 s on 4 vCPUs (Intel Xeon).", "phonopy, phonon density of states from given force constants (15 atoms): 2 s on 4 vCPUs (Intel Xeon).", "Together these used 16 vCPU-hours."]}}